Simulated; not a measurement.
{"formula": "Sr2In7Sn", "space_group": "P-4m2", "property": "optical response and colour of a metal", "method": {"name": "r²SCAN", "program": "dft", "known_error": "In our tests on 21 metals, its reflectance near 633 nm missed the measured one by 4 percentage points in the median, but by 19 to 28 in copper, TiN and AuAl₂, and in an earlier test by 38 in VN."}, "notes": ["The spectrum is that of independent particles, without local fields or spin–orbit coupling. The free electrons' damping isn't calculated, but taken as 0.1 eV. The transitions between bands are smeared by 0.1 eV, and their lifetimes, which would smooth peaks and dips, are left out.", "A reflectance is a flat surface's at normal incidence, and the colour is that of its mirror reflection in daylight. They and ε are means over polarisations. The film is free-standing and has that mean ε, and the sunlight is AM1.5G. The sphere is far smaller than the wavelength, and a value for a range is a mean over photon energy. The dip is the lowest clear local minimum from 390 to 750 nm, and its place is only rough.", "The lowest plasmon is taken as the first energy at which ε₁ rises through zero with an ε₂ under 2, or under 5 if that zero is sharp. The strongest peak of energy loss can lie far higher. Over 8 eV ε₁ often grazes zero, so the plasmon can be many eV wide, and another zero could have counted. Its energy hasn't been tested against measurement.", "The remaining notes are on the crystal's structure and ground state.", "r²SCAN puts grey tin, the reference for Sn, about 0.1 eV per atom too far below white tin, the metal (against the real difference in Mehl et al., arXiv:2010.07168). So a metal's formation energy can be about 0.1 eV too high for each Sn atom, as our fit to measured intermetallics also finds, with a wide scatter. That changes its energy above the hull only where elemental Sn is a competing phase."], "structure": {"cell": {"a": 4.999, "c": 11.901}, "sites": [["Sr", "2g", 0, 0.5, 0.2494], ["In", "1a", 0, 0, 0], ["In", "1b", 0.5, 0.5, 0], ["In", "1c", 0.5, 0.5, 0.5], ["In", "2g", 0, 0.5, 0.6331], ["In", "2g", 0, 0.5, 0.8669], ["Sn", "1d", 0, 0, 0.5]], "relaxed_in": "r²SCAN", "starting_structure": "a guess, made by putting other elements into a known structure and scaling its cell"}, "values": {"unscreened_plasma_energy_of_free_electrons_eV": 4.75, "least_unscreened_plasma_energy_over_polarisations_eV": 1.88, "polarisation_of_plasmon_and_onset": "across c", "lowest_plasmon_eV": 10.91, "interband_onset_eV": null, "reflectance_percent": {"450 nm": 68, "550 nm": 61, "633 nm": 57, "650 nm": 58}, "permittivity_at_633_nm": {"ε1": 0.33, "ε2": 25}, "dip_in_reflectance": {"wavelength_nm": 610, "reflectance_percent": 57}, "interband_ε2": {"0.5 eV": 34, "0.75 eV": 31, "1 eV": 25, "1.25 eV": 23, "1.5 eV": 28, "2 eV": 25, "3 eV": 15, "5 eV": 3.2}, "colour_CIELAB": {"L*": 82, "a*": -1, "b*": -7, "C*": 7}, "sunlight_absorbed_by_an_opaque_piece_percent": 36, "daylight_through_a_10_nm_film_percent": 15, "width_of_hyperbolic_range_eV": 0.0, "absorption_of_a_small_sphere_in_water_um2_per_um3": {"400 to 700 nm": 11, "700 to 1350 nm": 4.4}, "mean_interband_ε2_from_800_to_2500_nm": 28}, "ground_state": {"method": "r²SCAN", "program": "dft", "energy_above_hull_meV_per_atom": 26, "magnetic_order": "none"}, "notes_on_the_results": {"notes": ["The free electrons' plasma energy is 4.75 eV (5.7 across c and 1.9 along c). The plasmon is given for light polarised across c, where the crystal conducts best. That polarisation's ε₁ first rises through zero at 2.04 eV, but with an ε₂ of 21 that is too damped to count as a plasmon. The lowest zero that is sharp, or has little loss, is the plasmon at 10.91 eV.", "Up to 8 eV, the mean ε₂ of the transitions between bands has a local peak of 29 at 2.3 eV. For light polarised across c, the ε₂ of the transitions between bands is already over 1 at 0.3 eV, the lowest energy that is looked at, so no onset is given. A clear window, in which it stays under 1 just above the plasmon, is looked for only where the plasmon lies under 5 eV.", "At 633 nm, by axis, ε is −1.7 + 20i across c and 4.4 + 35i along c. Depending on the polarisation, it reflects 56% across c and 61% along c, a contrast of 5 points.", "The absorption of a small sphere of it in water has no strong, clear peak between 0.5 and 5 eV, but rises to 125 μm² per μm³ by 5 eV. The sphere's plasmon needs ε₁ near −3.5 and a small ε₂.", "From 0.3 eV, the lowest energy that is looked at, to 2.03 eV, ε₁ is negative for one polarisation and positive for another. But to count as hyperbolic it has to be larger in size than ε₂ in both, and no such range is 0.05 eV wide. Within that stretch it comes nearest at 0.75 eV, where ε is −42 + 45i across c and 17 + 18i along c."]}, "run_times": {"this_property": ["r²SCAN single point with independent-particle optics (10 atoms, 196 k-points, 98-point k-mesh for the optics, 155 bands, k·p interpolation between the k-points): 3.0 min on 4 vCPUs (AMD EPYC)."]}}